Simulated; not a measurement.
{"formula": "Yb", "space_group": "Fm-3m", "property": "formation and cohesive energy", "units": {"cohesive energy": "eV per atom"}, "notes": ["The measured volume is a single paper's, mostly at room temperature, and other papers' can differ from it by 1 or 2%.", "These energies are for 0 K, without zero-point motion, and without spin–orbit coupling unless their method names it.", "The starting structure is a measured one from the Crystallography Open Database, with 1 atom in the primitive cell.", "A method without structure_from relaxed the crystal itself. Its time sums all of its runs on this crystal, with any search of magnetic orders. A method with structure_from starts from that ground state, whose runs its time leaves out, and so does one with relaxed_again_from, which then relaxes the crystal by its own method. Runs on elements and free atoms, which many crystals share, are mostly left out too. Machines differ, so like runs' times can differ severalfold. K-points are counted before symmetry."], "calculated": {"meta-GGAs": [{"method": "r²SCAN", "program": "our DFT code", "notes": ["r²SCAN binds trivalent Yb too weakly, by about 0.6 eV for each Yb atom beyond its usual error, and a compound of divalent Yb too weakly as well, in our tests against measurement. It also puts Yb's filled 4f levels too high, which narrows the gap of a compound of divalent Yb or closes it."], "values": {"cohesive energy": 2.02}, "volume_above_measured_percent": -14.9, "vCPU_hours": 0.11, "longest_run": "Our DFT code, r²SCAN relaxation (1 atom, 2,000 k-points, spin-polarised, 9 steps): 63 s on 4 vCPUs (AMD EPYC)"}, {"method": "r²SCAN", "program": "VASP 6.6.1", "notes": ["r²SCAN binds trivalent Yb too weakly, by about 0.6 eV for each Yb atom beyond its usual error, and a compound of divalent Yb too weakly as well, in our tests against measurement. It also puts Yb's filled 4f levels too high, which narrows the gap of a compound of divalent Yb or closes it."], "values": {"cohesive energy": 2.07}, "volume_above_measured_percent": -15.6}, {"method": "r²SCAN+rVV10", "program": "our DFT code", "notes": ["r²SCAN binds trivalent Yb too weakly, by about 0.6 eV for each Yb atom beyond its usual error, and a compound of divalent Yb too weakly as well, in our tests against measurement. It also puts Yb's filled 4f levels too high, which narrows the gap of a compound of divalent Yb or closes it."], "values": {"cohesive energy": 2.24}, "volume_above_measured_percent": -17.6, "vCPU_hours": 0.19, "longest_run": "Our DFT code, r²SCAN+rVV10 relaxation (1 atom, 2,000 k-points, spin-polarised, 9 steps): 98 s on 4 vCPUs (AMD EPYC)"}]}, "without_a_value": [{"methods": ["SCAN in VASP"], "why": "It gave no result. The electrons did not reach self-consistency."}]}